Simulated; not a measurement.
{"formula": "GeSi", "space_group": "F-43m", "property": "a dopant's or impurity's charge states, levels and formation energy", "of": {"defect": "P on Ge's site"}, "series": ["Guests on Ge's site in GeSi (F-43m)", "P on Ge's site in different crystals"], "results": {"r²SCAN": {"method": {"name": "r²SCAN supercell at one k-point, searched from several starting structures in PBEsol, corrected for its size, and set against HSE06's band edges", "program": "VASP 6.6.1 for the supercells and the alignment of the band edges, and our DFT code for the host's permittivities, gap in HSE06 and competing phases, with our own scripts for the search, the relaxations and the size correction", "known_error": "As it's run here, 16 levels of single donors were 0.12 eV from measured ones on average, or 39% of their mean depth. It gave no value for 4 more, which may be the harder ones. The tests of the method as it's run here weren't blind: the calculation, and our rules for which values count, were refined after results on those cases had been seen, though nothing was fitted to them. With earlier builds and no larger supercell, a blind test missed our pass mark on 20 donors, whose depths were 0.15 eV from measured ones on average (75% of the mean depth). Formation energies were checked only for 8 interstitial 3d metals in Si, and were 0.43 eV (16%) from measured ones on average, and mostly too low.", "formation_energies": "They are VASP's, all raised by 0.01 eV, which is our DFT code's difference from it on single points at a charge of +1, each with its own elements. That is because VASP's PAW files here are lighter."}, "values": {"host_band_gap_in_HSE06_eV": 1.09, "stable_charges": [1, 0], "further_charges_may_be_stable": true, "transition_levels": [{"charges": "+1/0", "below_conduction_band_eV": 0.06}], "growth_for_these_energies": {"favours_the_defect": "most", "chemical_potentials_from_elements_at_0_K_eV": {"P": -0.36, "Ge": 0.0}, "in_equilibrium_with": ["the phases into which the crystal would decompose, in its place", "elemental Ge", "elemental Si", "solid SiP from the Materials Project"]}, "unpaired_electrons": {"+1": 0, "0": 1}}, "bader_charges": {"method": "Bader's partition of r²SCAN's density in our DFT code, on VASP's structures and spins, in units of e. They are usually much smaller than formal charges.", "by_the_cell's_charge": {"+1": {"guest": -1.5, "nearest_neighbours": [{"element": "Si", "count": 4, "mean_charge": 0.58}]}, "0": {"guest": -1.5, "nearest_neighbours": [{"element": "Si", "count": 4}]}}}, "second_code": {"method": "Our DFT code repeated the stable states in r²SCAN as single points on VASP's structures and spins, with its own PAW files and its own energies of the elements. It then searched each for a lower electronic state, with the spin free and the atoms held. The structures, the band edges, any change in a larger supercell and any hydrogen-like estimate are taken from the first calculation, so those aren't checked.", "levels_above_valence_band": {"(+1/0)": {"difference_as_percent_of_the_gap": 0.6}}, "formation_energy_from_the_elements_in_mid_gap": {"difference_as_percent": 3.4}, "search_by_charge": {"+1": "It found no state more than 0.05 eV lower.", "0": "It found no state more than 0.05 eV lower."}}}, "HSE06": {"method": {"name": "HSE06 supercell at one k-point, with the atoms relaxed from where r²SCAN left them after a search in PBEsol, and corrected for its size", "program": "Our DFT code, after the semilocal runs in VASP 6.6.1, with our own scripts for the search, the relaxations and the size correction", "known_error": "As it's run here, 19 levels of single donors were 0.10 eV from measured ones on average, or 32% of their mean depth. It gave no value for 1 more, which may be the harder ones. The tests of the method as it's run here weren't blind: the calculation, and our rules for which values count, were refined after results on those cases had been seen, though nothing was fitted to them. With an earlier build of VASP, no larger supercell and the atoms held, a blind test missed our pass mark on 20 donors, whose depths were 0.13 eV from measured ones on average (59% of the mean depth)."}, "values": {"host_band_gap_eV": 1.09, "stable_charges": [1, 0], "further_charges_may_be_stable": true, "transition_levels": [{"charges": "+1/0", "rests_on": "a hydrogen-like model with r²SCAN's band mass", "above_valence_band_eV": 1.07, "below_conduction_band_eV": 0.02, "kind": "shallow donor"}]}}, "DD-RSH-CAM": {"method": {"name": "DD-RSH-CAM supercell at one k-point, with the atoms relaxed from where r²SCAN left them after a search in PBEsol, and corrected for its size", "program": "Our DFT code, after the semilocal runs in VASP 6.6.1, with our own scripts for the search, the relaxations and the size correction", "known_error": "As it's run here, 20 levels of single donors were 0.15 eV from measured ones on average, or 50% of their mean depth, and mostly too deep. The tests of the method as it's run here weren't blind: the calculation, and our rules for which values count, were refined after results on those cases had been seen, though nothing was fitted to them. With an earlier build of VASP, no larger supercell and the atoms held, a blind test missed our pass mark on 17 donors, whose depths were 0.19 eV from measured ones on average (79% of the mean depth)."}, "values": {"host_band_gap_eV": 1.01, "stable_charges": [1, 0], "further_charges_may_be_stable": true, "transition_levels": [{"charges": "+1/0", "doubt": "One of its states may have a widely spread carrier, so it is less sure"}]}}}, "formation_energy_from_the_elements_in_mid_gap": {"about": "The guest comes from its element at 0 K, and any atom that it replaces returns to its own, so no compound limits their chemical potentials. The Fermi level is in the middle of HSE06's gap, and each method has its own lowest charge there. The elements have r²SCAN's structures and magnetic orders in each method, but for weak moments and moves worth under 0.05 eV, and any change that r²SCAN found in a larger supercell is added in each. Unless it's noted otherwise, the r²SCAN and rev-vdW-DF2 values are VASP's, shifted by our DFT code's difference from it on single points in r²SCAN. The HSE06 value comes from the same code and supercells as its levels, with no dispersion forces. The rev-vdW-DF2 value comes from single points in VASP on r²SCAN's structures and spins, at each charge within 0.5 eV of the lowest in r²SCAN. HSE06's and rev-vdW-DF2's formation energies haven't been checked against measurements.", "r²SCAN": {"program": "VASP, shifted towards our DFT code", "charge": 1}, "HSE06": {"program": "our DFT code", "charge": 1}, "rev-vdW-DF2": {"program": "VASP, shifted towards our DFT code", "charge": 1}}, "explaining_quantities": {"about": "These are for the first supercell, and the charges that came out stable, except those whose energy is only an estimate. Each functional relaxes from the last one's structure, and stops once it's predicted to gain under 8 meV more (16 in r²SCAN, after its first step), so distances may be a few hundredths of an Å off its own minimum, or still the last one's. One k-point can split bonds that should be equal, by as much as 6% for a soft centre in a narrow gap, and so a splitting of that size doesn't show a real distortion. A guest's move off its site may be false too. Orbitals are Kohn–Sham ones at the supercell's one k-point, which misses the band edges, and count from that functional's own valence-band top with no correction for the cell's charge, so they aren't transition levels. The nearest atoms needn't all be bonded.", "host_band_edges_on_r²SCAN's_structure_with_the_mean_potentials_aligned": {"r²SCAN": {"valence_band_top_eV": 0.0, "conduction_band_bottom_eV": 0.78}, "HSE06": {"conduction_band_bottom_eV": 0.89}}, "host_static_permittivity_in_r²SCAN_principal_values": [13.0, 13.0, 13.0], "r²SCAN": {"moments_and_shares": "within VASP's atomic spheres", "nearest_atoms_of_the_replaced_atom_Å": {"Si": [2.4, 2.4, 2.41, 2.4]}, "by_charge": {"+1": {"no_atom_moved_in_this_functional": true, "nearest_atoms_Å": {"Si": [2.36, 2.36, 2.36, 2.36]}, "guest_off_its_site_Å": 0.01, "largest_move_of_a_host_atom_Å": 0.04, "the_cell's_moment_μB": 0, "highest_filled_orbital": {"eV": -0.26, "percent_on_the_guest": 1}, "lowest_empty_orbital": {"percent_on_the_guest": 10}}, "0": {"no_atom_moved_in_this_functional": true, "nearest_atoms_Å": {"Si": [2.34, 2.34, 2.36, 2.36]}, "guest_off_its_site_Å": 0.04, "largest_move_of_a_host_atom_Å": 0.07, "the_cell's_moment_μB": 1, "moment_on_the_guest_μB": 0.05, "highest_filled_orbital": {"eV": 0.87, "percent_on_the_guest": 13}, "lowest_empty_orbital": {"eV": 1.18, "percent_on_the_guest": 3}}}}, "HSE06": {"moments_and_shares": "Hirshfeld's and Voronoi's, in our DFT code", "nearest_atoms_of_the_replaced_atom_Å": {"Si": [2.4, 2.4, 2.41, 2.4]}, "by_charge": {"+1": {"no_atom_moved_in_this_functional": true, "nearest_atoms_Å": {"Si": [2.36, 2.36, 2.36, 2.36]}, "guest_off_its_site_Å": 0.01, "largest_move_of_a_host_atom_Å": 0.04, "the_cell's_moment_μB": 0, "highest_filled_orbital": {"eV": -0.33, "percent_on_the_guest": 1}, "lowest_empty_orbital": {"eV": 1.41, "percent_on_the_guest": 7}}}}, "DD-RSH-CAM": {"moments_and_shares": "Hirshfeld's and Voronoi's, in our DFT code", "nearest_atoms_of_the_replaced_atom_Å": {"Si": [2.4, 2.4, 2.41, 2.4]}, "by_charge": {"+1": {"no_atom_moved_in_this_functional": true, "nearest_atoms_Å": {"Si": [2.36, 2.36, 2.36, 2.36]}, "guest_off_its_site_Å": 0.01, "largest_move_of_a_host_atom_Å": 0.04, "the_cell's_moment_μB": 0, "highest_filled_orbital": {"eV": -0.31, "percent_on_the_guest": 1}, "lowest_empty_orbital": {"eV": 1.31, "percent_on_the_guest": 7}}, "0": {"no_atom_moved_in_this_functional": true, "nearest_atoms_Å": {"Si": [2.34, 2.34, 2.36, 2.36]}, "guest_off_its_site_Å": 0.04, "largest_move_of_a_host_atom_Å": 0.07, "the_cell's_moment_μB": 1, "moment_on_the_guest_μB": 0.11, "highest_filled_orbital": {"eV": 0.89, "percent_on_the_guest": 10}, "lowest_empty_orbital": {"eV": 1.41, "percent_on_the_guest": 4}}}}}, "structure": {"host": {"relaxed_in": "r²SCAN", "relaxed_by": "our DFT code", "cell": {"a": 5.547}, "sites": [["Ge", "4a", 0, 0, 0], ["Si", "4c", 0.25, 0.25, 0.25]], "starting_structure": "a calculated one from the Materials Project"}, "defect_in_r²SCAN": {"supercell_vectors_Å": [[-8.32, 0.0, 8.32], [0.0, 8.32, 8.32], [-8.32, 8.32, 0.0]], "the_16_nearest_atoms_from_the_guest_by_charge_Å": {"+1": [["Si", 1.36, -1.37, -1.36], ["Si", -1.36, -1.37, 1.36], ["Si", 1.37, 1.36, 1.37], ["Si", -1.36, 1.36, -1.37], ["Ge", -2.76, 0.02, 2.77], ["Ge", -2.77, 2.76, 0.02], ["Ge", -0.02, 2.76, 2.77], ["Ge", 2.77, 0.01, -2.77], ["Ge", 2.77, 2.76, -0.02], ["Ge", 0.02, 2.77, -2.77], ["Ge", -2.77, -2.77, -0.02], ["Ge", -0.02, -2.77, -2.77], ["Ge", -2.77, -0.03, -2.77], ["Ge", 2.77, -2.77, 0.02], ["Ge", 2.78, -0.03, 2.77], ["Ge", 0.02, -2.78, 2.77]], "0": [["Si", -1.39, -1.28, 1.38], ["Si", 1.38, -1.28, -1.39], ["Si", 1.35, 1.39, 1.35], ["Si", -1.35, 1.39, -1.35], ["Ge", -0.01, -2.72, 2.76], ["Ge", 2.76, -2.73, 0.0], ["Ge", 0.0, -2.72, -2.77], ["Ge", -2.77, -2.72, 0.0], ["Ge", 2.76, 0.01, 2.77], ["Ge", -2.77, 0.01, -2.77], ["Ge", 2.75, 2.79, -0.03], ["Ge", -0.03, 2.79, 2.76], ["Ge", -2.77, 2.79, 0.02], ["Ge", 0.01, 2.79, -2.76], ["Ge", 2.78, 0.04, -2.79], ["Ge", -2.79, 0.04, 2.78]]}}}, "notes": {"on all the methods": ["Charges from +1 to −1 were calculated, in a supercell of 54 atoms whose images lie 11.8 Å apart. There, at one mean-value k-point, away from Γ, VASP relaxed 19 defect structures with PBEsol, and then, with r²SCAN, the best at each charge that the defect held. A relaxation stops, often at its first step in the second functional, once it is predicted to gain under 4 meV more in the first or 8 meV in the second (16 after its first step), and that gain is counted. One that runs out of steps may have up to 50 meV left. The size correction (after Kumagai and Oba) uses a static permittivity of 13.0. Of the structures in PBEsol, 8 began from random distortions, at charges of +1 and 0. Where PBEsol left other forms near the best there, the lowest few were relaxed in r²SCAN too. That stage found no clearly lower state that is counted.", "With r²SCAN, VASP also ran the states that are stable or nearly so in a larger supercell, of 128 atoms whose images lie 15.7 Å apart, but at a charge of 0, a carrier that was held in the first cell didn't stay localised there by our test, which can be too strict. So they all keep the first cell's energies, of which that state's is less sure than usual.", "At a charge of −1 the extra electrons spread widely from each of the search's usual starting structures that settled in PBEsol, whose conduction band lies too low. So four distorted starting structures were relaxed again at a k-point where that band lies 0.15 eV higher. None gave a settled structure with those electrons localised in the gap. A DX centre isn't ruled out.", "Only the nearest neighbours are listed, so longer bonds may be left out.", "Every value leaves out spin–orbit coupling, which in r²SCAN narrows the host's gap by 0.06 eV (7%).", "The host was relaxed with its symmetry kept. On a coarser k-mesh that both codes took, VASP's gap with the supercell's PAW files differs from our DFT code's in HSE06 by +0.009 eV (+0.9%), and in DD-RSH-CAM by +0.058 eV (+5.8%). The conduction-band bottom is set by our DFT code's gap, so depths below it from VASP's cells would change by as much against VASP's own.", "DD-RSH-CAM's share of exact exchange comes from the electronic permittivity in r²SCAN, and wasn't made self-consistent. Fitted to the screening in the random-phase approximation on r²SCAN's bands, its inverse range is 1.22 Å⁻¹.", "The search can still miss a lower structure. In 91 settled defects of a random sample, twelve further random starting structures at each charge that they held lowered the least energy at some Fermi level by over 0.1 eV in 11, in r²SCAN's first supercell. The median of those falls was 0.4 eV (17% of the gap), and the largest 1.9 eV. Counting unstable charges too, 27 of 424 states fell by over 0.1 eV. This record's values include no such further random structures.", "These energies are the first supercell's alone, at one k-point. ", "To scale any error here, 0.1 eV is 9.1% of this crystal's gap in HSE06. The tests and other runs of ours that the methods' notes cite mostly used earlier builds of the programs."], "on r²SCAN": ["Aligned by the mean electrostatic potential, HSE06's valence-band top lies 0.21 eV below r²SCAN's, and its conduction-band bottom 0.11 eV above r²SCAN's, whose gap is 0.78 eV with the supercell's settings. Unless it is said below, a deep level stays put while those edges move, so its depth changes by that edge's shift.", "At a charge of +1, it has 4 Si at 2.36 Å, where Ge had 4 Si at 2.40 Å. At a charge of 0, with one unpaired electron and 79% of the atoms' spin on three Si, one P and two Ge, it has 4 Si at 2.35 Å, where Ge had 4 Si at 2.40 Å.", "These energies put the crystal 14 meV per atom above its competing phases of other formulas, which is within the functional's error, so it is taken as level with them, which narrows the chemical potentials' range or fixes them.", "At a charge of −1, where it isn't stable, the last carriers may be the band's own, which only so small a cell holds near the defect.", "The chemical potentials rest on energies at 0 K in r²SCAN, by our DFT code, of the elements, the host and any competing phases, each relaxed within its symmetry and searched for lower magnetic states in small cells. Those phases were picked from lists of known and predicted crystals by earlier calculations and learned potentials' estimates, so one may have been missed. Unmeasured cells that seem to be only the host with a little of the guest weren't counted."], "on HSE06": ["Our DFT code then relaxed the perfect cell and three of the defect's structures in HSE06, on the same lattice. The perfect cell's atoms hardly moved. The valence-band top is the perfect cell's highest level, moved by HSE06's step from its k-point to the true top, and the gap of 1.1 eV is HSE06's by our DFT code.", "At each structure's end our DFT code searched for a lower electronic state, with the net spin free. The atoms were held in that search, so it can miss a state that is lower only once they have moved. At a charge of −1 it found a state 0.07 eV lower, with a net moment of 0.0 μB, which isn't counted, since a carrier is in a band or a wide orbital there, which gains too much by exchange with itself in so small a cell.", "As the Fermi level rises through the gap, the defect's charge goes from +1 to 0. (+1/0) is shallow: no deeper state of its electron was found, and a hydrogen-like model with a calculated band mass of 0.28 free-electron masses binds it by roughly 0.022 eV. No negative state was found to be stable in the gap (though the crossing (+1/−1) lies only 0.23 eV inside the conduction band).", "At a charge of +1, it has 4 Si at 2.36 Å, where Ge had 4 Si at 2.40 Å.", "The defect's own relaxation in HSE06 gained 0.00 eV at +1, 0.01 eV at 0 and 0.00 eV at −1.", "A shallow level's depth isn't the hybrid's own, since the model takes the mass and permittivity that the study in r²SCAN used."], "on DD-RSH-CAM": ["Our DFT code then relaxed the perfect cell and three of the defect's structures in DD-RSH-CAM, on the same lattice. The perfect cell's atoms hardly moved. The valence-band top is the perfect cell's highest level, moved by DD-RSH-CAM's step from its k-point to the true top, and the gap of 1.0 eV is DD-RSH-CAM's by our DFT code. DD-RSH-CAM's share of exact exchange falls from 100% at short range to 8% at long range, which is the inverse of the crystal's electronic permittivity, and is half way between at 0.4 Å.", "A carrier is widely spread in the hybrid. Such an electron's level is less sure.", "At each structure's end our DFT code searched for a lower electronic state, with the net spin free. The atoms were held in that search, so it can miss a state that is lower only once they have moved. At a charge of −1 the state that counts is that search's, with no net spin, and lies 0.13 eV below the state with two unpaired electrons from which the search began, which is part of its gain on relaxing.", "As the Fermi level rises through the gap, the defect's charge goes from +1 to 0. (+1/0) lies 0.98 eV above the valence-band top and 0.03 eV below the conduction-band bottom. No negative state was found to be stable in the gap (though the crossing (0/−1) lies only 0.32 eV inside the conduction band).", "That puts (+1/0) 0.06 eV below HSE06's conduction-band bottom.", "At a charge of +1, it has 4 Si at 2.36 Å, where Ge had 4 Si at 2.40 Å. At a charge of 0, with one unpaired electron and 55% of the atoms' spin on three Si, one P and two Ge, it has 4 Si at 2.35 Å, where Ge had 4 Si at 2.40 Å.", "The defect's own relaxation in DD-RSH-CAM gained 0.00 eV at +1, 0.00 eV at 0 and 0.13 eV at −1. At a charge of 0 a carrier has a wide orbital, which in so small a cell gains up to 0.14 eV too much by exchange with itself, so it may be bound that much less."]}, "run_times": ["HSE06 single point, with a search for lower states, in our DFT code (54 atoms): 113 s on 8 vCPUs (AMD EPYC).", "HSE06 relaxation, with a search for lower states, in our DFT code (54 atoms): 66 s on 8 vCPUs (AMD EPYC).", "HSE06 band edges of the host in our DFT code (2 atoms): 5 s on 16 vCPUs (AMD EPYC).", "HSE06 relaxation, with a search for lower states, in our DFT code, 3 runs (54 atoms): 12 to 27 s each on one H200.", "DD-RSH-CAM single point, with a search for lower states, in our DFT code (54 atoms): 104 s on 8 vCPUs (AMD EPYC).", "DD-RSH-CAM relaxation, with a search for lower states, in our DFT code (54 atoms): 64 s on 8 vCPUs (AMD EPYC).", "DD-RSH-CAM band edges of the host in our DFT code (2 atoms): 7 s on 16 vCPUs (AMD EPYC).", "DD-RSH-CAM relaxation, with a search for lower states, in our DFT code, 3 runs (54 atoms): 15 to 31 s each on one H200.", "HSE06 single point of a reference in our DFT code, 2 runs (2 to 4 atoms): 9 to 16 s each on 8 vCPUs (AMD EPYC).", "r²SCAN single point, with a search for lower states, in our DFT code, 3 runs (54 atoms): 35 to 107 s each on 8 vCPUs (AMD EPYC, Intel Xeon).", "r²SCAN single point of a reference in our DFT code, 2 runs (2 to 4 atoms): 3 to 4 s each on 8 vCPUs (AMD EPYC)."]}